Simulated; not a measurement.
{"formula": "SrCaSn2O6", "space_group": "Pmc2_1", "property": "piezoelectric response", "method": {"name": "r²SCAN, from the Berry phases and stresses of strained cells, the Born charges and the vibrations at Γ, at 0 K", "program": "dft", "known_error": "In our tests of r²SCAN on three crystals like wurtzite, d₃₃ was 2 to 20% from the measured one, and a soft crystal's coefficients, or those whose electrons' and atoms' parts largely cancel, can be much further off."}, "notes": ["The coefficients are the independent ones of one domain, in Voigt's notation, with x along a and y in the plane of a and b. e is for a held strain, and d for a free crystal. Both change sign in the inverted crystal.", "The values leave out spin–orbit coupling.", "The remaining notes are on the crystal's structure and ground state.", "The gap in r²SCAN is typically 20 to 30% too narrow, by our tests."], "caution": "Some of these results are doubtful; see the notes after them.", "values": {"largest_longitudinal_e_C_per_m2": 0.18, "largest_longitudinal_d_pC_per_N": 0.9, "largest_shear_d_pC_per_N": 2.2, "size_of_hydrostatic_d_pC_per_N": 0.1, "largest_longitudinal_g_mV_m_per_N": 6.2, "largest_thickness_coupling_k2_percent": 0.1, "largest_shear_thickness_coupling_k2_percent": 0.3, "largest_clamped_film_e31f_C_per_m2": 0.21, "largest_harvesting_figure_GPa": 0.32, "e_C_per_m2": {"e15": -0.21, "e24": -0.19, "e31": -0.04, "e32": 0.01, "e33": 0.0}, "d_pC_per_N": {"d15": -2.2, "d24": -2.2, "d31": -0.2, "d32": 0.1, "d33": 0.0}, "elastic_constants_GPa": {"C11": 281, "C12": 107, "C13": 102, "C22": 265, "C23": 116, "C33": 276, "C44": 86.8, "C55": 98.2, "C66": 84.3}}, "structure": {"cell": {"a": 8.005, "b": 5.616, "c": 5.712}, "sites": [["Sr", "2a", 0, 0.239, 0], ["Ca", "2b", 0.5, 0.2577, 0.0863], ["Sn", "4c", 0.2545, 0.2491, 0.5389], ["O", "2a", 0, 0.324, 0.5545], ["O", "2b", 0.5, 0.1536, 0.5022], ["O", "4c", 0.2125, 0.0443, 0.2457], ["O", "4c", 0.3022, 0.4547, 0.8321]], "relaxed_in": "r²SCAN", "starting_structure": "a calculated one from the Open Quantum Materials Database"}, "ground_state": {"method": "r²SCAN", "program": "dft", "energy_above_hull_meV_per_atom": 11, "magnetic_order": "none"}, "notes_on_the_results": {"notes": ["The longitudinal e is largest in size along (x, y, z) = (0.81, 0.00, 0.58), at −0.18 C/m². Of that, +0.01 comes from the electrons with the atoms held, and −0.19 from the atoms' shifts, to which the vibration at 120 cm⁻¹ (66% Sn and 30% O, by kinetic energy) gives −0.11.", "A plate's most nearly longitudinal thickness vibration has a coupling k² of up to 0.1%, with the plate's normal along (x, y, z) = (0.81, 0.00, 0.59). Along it, the static permittivity with the cell held is 17.2, and the stiffness against stretching is 288 GPa. A shear thickness vibration's k² is up to 0.3%, with the normal along b. Its motion is along (x, y, z) = (0.00, 0.00, 1.00), with an e of 0.19 C/m² in size and a stiffness at zero field of 86.8 GPa. The static permittivity along that normal is 14.6.", "In a film that its substrate holds in the plane, the transverse coefficient e₃₁,f, which is the charge on its faces for a stretch in the plane, is up to 0.21 C/m² in size, with the film's normal along (x, y, z) = (0.82, 0.00, 0.57). With that normal, e₃₁,f is +0.21 C/m² for a stretch along (x, y, z) = (−0.57, 0.00, 0.82), against +0.08 for one across that. Of the +0.21, −0.03 comes from the electrons with the atoms held, and +0.24 from the atoms' shifts, to which the vibration at 120 cm⁻¹ (66% Sn and 30% O, by kinetic energy) gives +0.14. The harvesting figure e₃₁,f²/ε is up to 0.32 GPa, with the normal along (x, y, z) = (0.00, 0.80, 0.59), where the film's relative permittivity is 14.7.", "In size, the largest longitudinal d is 0.9 pC/N, along (x, y, z) = (0.82, 0.00, 0.58). The largest voltage coefficient g of a plate with electrodes on its faces, which is d over the free crystal's permittivity, both along its normal, is 6.2 mV m/N, along (x, y, z) = (0.00, 0.82, 0.57). The largest shear coefficient of any cut is 2.2 pC/N in size, with the field along b, and the shear in a plane that contains the field. The hydrostatic coefficient, which is the polarisation that an equal pressure on all sides gives, is 0.1 pC/N in size. For a field along the polar axis, in whichever sense gives the larger result, the least of the three principal strain coefficients is −0.1 pC/N. That is no further from zero than its error of 0.8 pC/N, so its sign isn't settled."]}, "run_times": {"this_property": ["r²SCAN DFPT Γ-point phonons, permittivity and Born charges with their ground state (20 atoms, 36 k-points, further k-points of its own for the field's response): 33 s on 16 vCPUs (AMD EPYC).", "r²SCAN single point with Berry-phase polarisation, 7 runs (20 atoms, 75 k-points): 11 to 14 s each on 4 vCPUs (AMD EPYC), summing to 94 s.", "Together these used 15 vCPU-minutes."]}}